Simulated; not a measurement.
{"formula": "Pd2AuGa4", "space_group": "C2/m", "property": "plasma frequency and Fermi velocity", "method": {"name": "r²SCAN", "program": "The DFT code and BoltzTraP2 26.3.1", "known_error": "In our tests on 28 metals, its plasma frequencies missed the measured ones by 13% in the median and were mostly too high, most of all in the magnets Fe and FeSn, at 1.7 and 2.6 times the measured."}, "notes": ["BoltzTraP2 interpolated the bands from 1256 irreducible k-points. The sums over the Fermi surface are at 300 K, without spin–orbit coupling. The plasma frequency is Drude's, unscreened. All electrons are taken to have one mean free path λ, which isn't calculated. Correlations that make electrons heavier are left out."], "structure": {"cell": {"a": 7.268, "b": 3.583, "c": 9.557, "beta": 103.63}, "sites": [["Pd", "4i", 0.0935, 0, 0.2964], ["Au", "2a", 0, 0, 0], ["Ga", "4i", 0.1781, 0, 0.5792], ["Ga", "4i", 0.3572, 0, 0.156]], "relaxed_in": "r²SCAN", "starting_structure": "a calculated one from the Alexandria database"}, "values": {"plasma_frequency_eV": 6.68, "rms_fermi_velocity_1e5_m_per_s": 9.64, "resistivity_times_mean_free_path_1e-16_ohm_m2": 11.2, "lowest_plasma_frequency_eV": 4.74, "highest_plasma_frequency_eV": 8.17, "resistivity_times_mean_free_path_along_best_axis_1e-16_ohm_m2": 8.03, "resistivity_times_mean_free_path_along_worst_axis_1e-16_ohm_m2": 19.7}, "ground_state": {"method": "r²SCAN", "program": "dft", "energy_above_hull_meV_per_atom": 71, "magnetic_order": "none"}, "notes_on_the_results": {"notes": ["The plasma frequency is 8.17 eV at 4° from a, 6.66 along b and 4.74 at 4° from the normal to the ab plane, with a root mean square of 6.68. On their own k-mesh, these sums have 0.32 states per eV and atom at the Fermi level.", "The resistivity times λ is 8.03 × 10⁻¹⁶ Ω m² at 4° from a, 10.8 along b and 19.7 at 4° from the normal to the ab plane, with a harmonic mean of 11.2."]}, "run_times": {"this_property": ["r²SCAN single point with band energies, 5 runs (7 atoms, 405 k-points): from 10 s (bands at 494 k-points) to 31 s (bands at 1,256 k-points) on 16 vCPUs, summing to 82 s.", "BoltzTraP2, band interpolation and Boltzmann transport, 3 runs (7 atoms, 6 bands): from 9 s (198 irreducible k-points) to 13 s (1,256 irreducible k-points) on 4 vCPUs (AMD EPYC), summing to 32 s.", "Together these used 24 vCPU-minutes."]}}